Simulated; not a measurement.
{"formula": "Y2Ni2Pd", "space_group": "Immm", "property": "Bader charges", "method": {"name": "r²SCAN, with Bader's analysis of the density", "program": "our DFT code", "known_error": "In our tests on over 100 crystals, our DFT code's and VASP's mean charges of an element differed by 0.01 e in the median, and by about 0.3 e at most, in perchlorates, where our DFT code's match a calculation with all the electrons."}, "notes": ["A Bader charge is not an oxidation state: in a salt it's usually smaller, and in an alloy it also counts how the atoms share the space.", "Our own script averages the atoms' charges, and gives any maximum of the density on a bond between two like atoms of a non-metal or metalloid to those atoms.", "Electrons between the atoms, as in an electride, count as an atom's unless the density has a maximum there."], "values": {"mean_charges_e": {"Y": 1.6, "Ni": -0.99, "Pd": -1.22}, "mean_basin_volumes_Å3": {"Y": 15.5, "Ni": 18.5, "Pd": 23.9}}, "structure": {"cell": {"a": 4.083, "b": 5.741, "c": 7.835}, "sites": [["Y", "4i", 0, 0, 0.2839], ["Ni", "4g", 0, 0.2981, 0], ["Pd", "2b", 0, 0.5, 0.5]], "relaxed_in": "r²SCAN", "starting_structure": "a calculated one from the Alexandria database"}, "ground_state": {"method": "r²SCAN", "program": "our DFT code", "energy_above_hull_meV_per_atom": 68, "magnetic_order": "none"}, "run_times": {"this_property": ["Our DFT code, r²SCAN single point with Bader charges (5 atoms, 1,152 k-points): 24 s on 4 vCPUs (AMD EPYC)."]}}